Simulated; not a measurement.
{"formula": "NaSr3IrO6", "space_group": "R-3c", "property": "altermagnetism and spin splitting", "method": {"name": "r²SCAN", "program": "dft", "known_error": "Its classing of a given order agreed with a second analysis for all 137 antiferromagnets in our tests, so it is as sure as the calculated order and structure."}, "notes": ["These values belong to the calculated collinear order, which may well not be the real one, and another order would have others.", "In the calculated order, spins are opposed in half of the Ir–Ir pairs at 5.76 Å and in 1/6 at 5.89 Å. The real crystal's pattern can be another.", "The values leave out spin–orbit coupling.", "The remaining notes are on the crystal's structure and ground state.", "The magnetic orders were compared without spin–orbit coupling, which is strong on Ir, and can change which is lowest.", "r²SCAN can choose the wrong magnetic order, or give one to a crystal that really has none."], "caution": "The crystal's structure or ground state is in some doubt; see the notes after the results.", "structure": {"cell": {"a": 9.638, "c": 11.53}, "sites": [["Na", "6a", 0, 0, 0.25], ["Sr", "18e", 0.3581, 0, 0.25], ["Ir", "6b", 0, 0, 0], ["O", "36f", 0.0228, 0.1783, 0.3998]], "relaxed_in": "r²SCAN", "starting_structure": "a measured one from the Crystallography Open Database"}, "values": {"is_altermagnet": false, "largest_spin_moment_within_a_sphere_μB": 0.82, "best_other_order_less_best_altermagnet_meV_per_magnetic_atom": -5.0}, "ground_state": {"method": "r²SCAN", "program": "dft", "energy_above_hull_meV_per_atom": 0, "magnetic_order": "antiferromagnetic", "kind_of_order_is_decided_in_this_method": false}, "notes_on_the_results": {"notes": ["It isn't an altermagnet, since a translation takes one spin's atoms to the other's, which makes the two spins' bands the same at every k-point. Of the orders that were searched, the best altermagnet lies 5 meV per Ir higher.", "The remaining notes are on the crystal's structure and ground state.", "In its magnetic order, a distortion strains the crystal by up to 1.0% and shifts atoms by up to 0.05 Å, which is averaged out in the structure that is given.", "The ground state's band edges weren't searched for again with spin–orbit coupling, so its gap with that may be too wide.", "Without a U, the gap in r²SCAN of a compound with moments on an open d shell can be several times too narrow.", "By the formula's charges, its Ir has four 5d electrons, and in an octahedron spin–orbit coupling usually leaves such an ion with no moment (J = 0). So the real crystal may well have no moments on Ir, and no order of them. In our tests K₂OsBr₆ and Ba₂YIrO₆ kept their moments even with the coupling, though both are really non-magnetic (Warzanowski et al., doi:10.1103/PhysRevB.108.125120, 2023; and Hammerath et al., arXiv:1707.06027, 2017)."]}}